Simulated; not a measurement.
{"material": "amorphous C₄₂Si₄₂N₁₆ at 2.716 g/cm³", "nominal_atomic_percent": {"C": 42.0, "N": 16.0, "Si": 42.0}, "how_its_cells_were_made": "Learned potentials (NEPs) cooled 6 melts of about 100 atoms (starting temperature 3700 to 4400 K) at 8.2 to 39 K/ps, at the stated density. Of several coolings of each, the amorphous one of lowest energy was annealed by the learned potential PET-MAD. The amorphous ones were 6 from NEP89. VASP, in r²SCAN+rVV10 without spin, then relaxed each glass's atoms at 0 K. Springs hindered gas molecules from forming while it was hot. The density is an input. So fast a quench leaves far more dangling bonds than a real film has, and the composition may really crystallise or unmix.", "cell": "Number 6 of 6. One cell's values scatter about the glass's.", "atoms_in_the_cell": {"C": 42, "N": 16, "Si": 42}, "structure": {"method": "A learned potential's quench, last relaxed in r²SCAN+rVV10 by our DFT code.", "cubic_cell_side_angstrom": 10.527, "positions_angstrom": {"C": [[7.85, 4.78, 1.96], [0.75, 3.18, 10.12], [6.52, 2.46, 5.85], [8.65, 8.47, 10.08], [3.9, 4.37, 9.56], [4.74, 3.06, 9.41], [9.5, 9.74, 7.24], [7.13, 7.96, 1.93], [1.48, 5.74, 4.63], [0.14, 3.4, 2.35], [0.59, 1.94, 2.21], [4.75, 9.84, 5.88], [6.87, 8.11, 7.32], [2.82, 6.4, 4.29], [3.97, 3.39, 3.4], [0.66, 4.71, 2.24], [7.61, 1.56, 6.56], [9.22, 4.68, 4.48], [5.14, 1.79, 5.76], [5.24, 0.45, 5.19], [6.41, 0.26, 1.12], [4.89, 5.86, 1.97], [3.36, 2.35, 0.71], [1.88, 5.21, 1.48], [4.28, 6.82, 7.45], [9.61, 4.24, 5.88], [4.09, 8.28, 8.1], [10.0, 1.07, 5.05], [3.7, 9.03, 5.5], [8.73, 2.08, 0.07], [4.32, 4.48, 6.33], [5.79, 2.92, 8.53], [5.97, 6.9, 9.89], [5.78, 0.58, 3.96], [4.33, 1.97, 10.35], [8.32, 5.27, 0.77], [5.5, 3.41, 3.15], [7.86, 9.1, 4.79], [9.32, 9.88, 2.35], [1.47, 5.02, 7.66], [5.88, 6.66, 4.42], [4.14, 8.81, 2.65]], "N": [[9.35, 4.22, 8.62], [1.76, 10.4, 6.6], [2.0, 2.8, 5.7], [9.77, 7.35, 3.19], [0.06, 1.99, 7.49], [7.02, 5.3, 7.31], [0.82, 7.37, 9.58], [8.17, 2.05, 3.0], [1.17, 9.04, 4.17], [3.4, 7.09, 0.03], [9.43, 6.8, 7.62], [5.96, 0.09, 8.65], [8.46, 1.4, 9.27], [1.32, 7.94, 6.89], [0.24, 0.05, 9.93], [1.01, 8.37, 1.25]], "Si": [[1.11, 1.37, 6.1], [9.29, 2.41, 6.21], [6.97, 1.47, 8.33], [0.24, 8.69, 2.74], [0.57, 9.23, 6.0], [1.1, 4.47, 5.87], [10.45, 5.83, 3.64], [2.9, 8.41, 3.97], [9.38, 3.94, 10.34], [8.55, 10.47, 5.81], [9.77, 0.96, 3.19], [4.33, 6.22, 5.53], [2.4, 3.86, 0.18], [3.72, 3.04, 5.32], [4.46, 8.28, 9.91], [6.89, 7.83, 5.48], [1.77, 6.97, 0.49], [8.59, 8.29, 8.08], [0.02, 8.78, 10.36], [6.59, 2.22, 3.97], [5.99, 3.92, 6.97], [4.88, 10.44, 2.51], [9.86, 0.58, 8.51], [3.08, 1.78, 2.42], [7.58, 7.02, 0.34], [0.65, 6.76, 7.96], [0.14, 1.58, 0.4], [6.24, 5.1, 2.94], [7.35, 1.86, 1.35], [5.51, 9.38, 7.53], [6.09, 6.62, 8.05], [8.95, 3.69, 3.02], [0.44, 3.59, 8.4], [8.77, 5.21, 7.35], [3.39, 5.15, 7.87], [3.33, 5.25, 2.82], [5.43, 7.54, 2.68], [7.85, 9.5, 1.05], [4.63, 5.84, 0.14], [5.19, 0.18, 10.22], [8.4, 8.42, 3.22], [2.73, 8.92, 7.03]]}}, "density": {"method": "It's an input.", "g_per_cm3": 2.72}, "pressure": {"method": "The static pressure at that density, in r²SCAN+rVV10 by our DFT code.", "known_error": "It was within 1.5 GPa of VASP's in 19 films. It depends on the quench, and isn't a prediction of a deposited film's stress.", "gpa": -7.3}, "thermal_conductivity": {"method": "Calculated by the harmonic theory of Allen and Feldman, in r²SCAN+rVV10 without spin, by our plane-wave PAW DFT code. That relaxed the cell's atoms again at its volume, to 0.003 eV/Å, and found its force constants by perturbation theory, at 500 eV and the k-point (¼, ¼, ¼). They were interpolated to 4×4×4 wavevectors. The long-ranged forces of the Born charges are left out in this cell, where the filled and empty levels at that k-point, which may be a defect's, lie within 0.5 eV, and the levels there are smeared by 0.05 eV. A mode's diffusivity sums its couplings to the others by the heat flux, and we gave that sum's delta function a Gaussian's standard deviation of 1.8 meV, which is four spacings of the lower half of the modes. The modes have Bose–Einstein statistics, and the structure is frozen at every temperature. Anharmonicity, the long free paths of sound waves, any electrons' heat and a film's interfaces are left out.", "known_error": "It failed its check, and can read far too low. For 17 films of silicon nitride, silicon and carbon at room temperature, it gave a median 0.7 of the measured value, and 0.4 to 1.0 for eight in ten. It told them apart no better than one constant does. Hydrogenated silicon came out at a third of the measured value, and a bulk diamond-like carbon at under a tenth. Three carbon films read 0.8 to 1.5 at room temperature, and 0.4 to 0.9 at 100 K.", "cautions": ["Some of these results are doubtful; see the notes after them."], "at_300_k_w_per_m_k": 1.26, "along_x_y_and_z_at_300_k_w_per_m_k": [1.21, 1.35, 1.23], "by_temperature_w_per_m_k": {"100 K": 0.493, "150 K": 0.791, "200 K": 1.01, "250 K": 1.16, "300 K": 1.26, "400 K": 1.39, "500 K": 1.46, "600 K": 1.51}, "notes_on_the_results": {"cautions": ["In this cell, halving or doubling the Gaussian changes the value at 100 K by 21%."]}}, "run_times": ["r²SCAN+rVV10 relaxation, perturbation theory and Allen–Feldman sums in our DFT code (100 atoms): 469 s on 16 vCPUs (AMD EPYC)."]}